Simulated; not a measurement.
{"formula": "UW3O11", "space_group": "Pmma", "property": "band gap", "method": {"name": "HSE06, without phonons or spin–orbit coupling", "program": "dft", "known_error": "In our tests HSE06 left no gap in two magnets that are measured to have one of about 1 eV or more."}, "notes": ["The calculation keeps the crystal's symmetry, so it could miss a gap that needs orbitals or charges to order, or atoms to pair.", "Spin–orbit coupling, which is left out, can open a gap in a partly filled 4d or 5d shell.", "The remaining notes are on the crystal's structure and ground state.", "The ground state's moments on uranium are the spins alone, without the orbital moments that spin–orbit coupling brings. The real moments on uranium, and their order, may be quite different, or they may vanish.", "r²SCAN+U can choose the wrong magnetic order, or give one to a crystal that really has none."], "caution": "Some of these results are doubtful; see the notes after them.", "structure": {"cell": {"a": 7.49, "b": 3.871, "c": 14.021}, "sites": [["U", "2e", 0.25, 0, 0.4834], ["W", "2a", 0, 0, 0], ["W", "4i", 0.0002, 0, 0.734], ["O", "2b", 0, 0.5, 0], ["O", "2e", 0.25, 0, 0.3053], ["O", "2e", 0.25, 0, 0.7456], ["O", "2e", 0.25, 0, 0.9802], ["O", "2f", 0.25, 0.5, 0.4632], ["O", "4i", 0.0352, 0, 0.5904], ["O", "4i", 0.0404, 0, 0.1381], ["O", "4j", 0.001, 0.5, 0.2709]], "relaxed_in": "r²SCAN+U (U = 1 eV on uranium and 3 eV on W)", "starting_structure": "a calculated one from the Materials Project"}, "values": {"band_gap_eV": 0.0, "sizes_of_the_largest_moments_within_atomic_spheres_μB": {"U": 0.81}}, "ground_state": {"method": "r²SCAN+U", "program": "dft", "energy_above_hull_meV_per_atom": 36, "band_gap_eV": 0.0, "band_gap_with_spin_orbit_eV": 0.0, "magnetic_order": "ferromagnetic", "kind_of_order_is_decided_in_this_method": false}, "notes_on_the_results": {"notes": ["Neither spin has a gap at the Fermi level in HSE06.", "HSE06's run for the gap ends with other moments than the ground state's: the net moment per formula unit goes from 1.68 to 1.10 μB.", "The remaining notes are on the crystal's structure and ground state.", "The magnetic order is undecided, since the lowest states are too close to rank with confidence.", "The ground state's Fermi level lies about 0.9 eV above a gap of about 0.6 eV, with 2 electrons between them for every 30 atoms.", "The crystal comes out as a metal with its U, which suits insulators: a U favours moments, and an order of charges or orbitals that would open a gap can be missed."]}, "run_times": {"this_property": ["HSE06 single point with band energies, 2 runs (30 atoms, 42 k-points, bands at 10 k-points, spin-polarised): 11 to 12 min each on 32 vCPUs (AMD EPYC).", "PBEsol+U single point, 3 runs (30 atoms, 8 k-points, spin-polarised): 25 to 44 s each on 4 vCPUs (AMD EPYC), summing to 1.7 min.", "PBEsol+U search for the lowest filling of the orbitals (30 atoms, 8 k-points, spin-polarised, light settings): 5.5 min on 4 vCPUs (AMD EPYC).", "Together these used 13 vCPU-hours."]}}